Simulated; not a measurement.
{"film": "amorphous Ta₃N₅", "guest": "Ir", "method": "Plane-wave PAW DFT in our DFT code, at Γ, in fixed periodic cells with one added atom of the guest. Many starts were proposed by a learned potential, and r²SCAN found every structure here, with a cutoff of 330 eV, coarse grids and a held total spin. Energies are single points at those structures, with a free spin and the program's search for lower electronic states, in r²SCAN, r²SCAN+rVV10 and PBEsol at 570 eV, and in HSE06 and DD-PBE0 at 510 eV. (The cutoffs are smooth, and the program's warnings quote their upper ends, 10% higher.) Another method may prefer another site, spin or path than r²SCAN's. DD-PBE0 is PBE0 with 1/ε∞ of exact exchange, here 0.11. A full shell with a wide gap was tested for a magnetic state only in r²SCAN. There is no spin–orbit coupling, and no thermal or zero-point term. A cell's highest filled and lowest empty Kohn–Sham levels are given where they lie at the guest, shifted for its images, which can put them outside the gap.", "cells": "The film is modelled by 5 periodic cells, with no surface, which were chosen from 8 for a low energy and a wide gap. They were quenched from the melt, with springs to keep hot anions from pairing: 3 by the learned potential NEP89, under 1 GPa, at a median of about 40 K/ps and 2 by the learned potential PET-MAD-S 1.6 at a median of about 300 K/ps. The learned potential PET-MAD-S 1.6 then annealed each briefly and kept whichever of 230 or more local disturbances lowered it, and r²SCAN+rVV10 relaxed it to zero stress. This record uses 2 of them.", "check_against_measurements": "We found no measured energy of solution or charge level to check these against. Ten ions' bonds in silica, two silicate glasses and As₂Se₃ were a mean of 3.7% from those in X-ray absorption, and mostly too long, which missed our mark of 3%. The measured ions have compensating charges nearby, which these lack, and six are in a glass of another composition.", "known_errors": "Cells scatter by a median 0.14 eV, and in 10 trials another seed's first search moved the stablest energy by a mean of 0.15 eV (each about 6% of a typical one), and at worst by 0.65 eV. In cells four times as large, 9 energies at charge +1 moved by a mean of 0.02 eV (about 1%), 16 at +2 by 0.10 eV (2%), and 10 at higher charges by 0.25 eV (5%), and at worst by 0.53 eV. About a tenth of charged sites have a potential that is centred away from the guest, and can be further off. VASP's r²SCAN, at the same structures, differed from 21 energies of solution by a mean of 0.04 eV (1.5%). A search twice as hard found a site over 0.1 eV lower for 16 of 81 charges, and ended that much higher for 3. Real films have rarer and deeper sites, and other defects, than a few small cells do, and their density may differ.", "film_alone": {"atoms_in_a_cell": {"N": 70, "Ta": 42}, "density_g_per_cm3": 10.28, "r²SCAN_permittivity_at_Γ_as_a_median_of_three_cells": {"static": 42.15, "optical": 8.98}, "gap_at_Γ_eV": {"r²SCAN": 1.71, "r²SCAN+rVV10": 1.7, "PBEsol": 1.41, "HSE06": 2.33, "DD-PBE0": 2.14}}, "definitions": "An energy of solution is that of moving one atom from its own crystal (fcc Ir, relaxed in each semilocal method on a dense mesh), or from the vacuum, to the lowest site found in a cell. Any electrons go to or from the middle of that method's gap. A real contact sets another Fermi level, and each eV higher adds the charge × 1 eV, so a negative energy needn't mean that the metal dissolves. A charge is the whole cell's, and needn't be the guest's oxidation state. Its images are corrected by Kumagai and Oba's scheme. Charges from −1 to +3 were tried. A learned potential relaxed over 100 starts in a cell, in its voids and its bonds, and at each charge r²SCAN relaxed the lowest few and some others. The guest replaces no atom, so a slow reaction with the film could end lower. A charge has values only if r²SCAN leaves no loose electron, hole or spin in the film in at least half of the cells, though the film's own bonds may take up or give a pair of electrons. A level under 0 or over the gap lies in a band. Two of the film's atoms count as bonded up to 0.33 Å over their covalent radii's sum, unless both are Si, Ge, B or P and they share two or more N, O or C neighbours. A bond is listed as broken or made only if their distance also changes by over 0.5 Å, and a metal's contacts with metals, Si or Ge aren't listed.", "stablest_charge_at_mid-gap": {"r²SCAN": "+3", "r²SCAN+rVV10": "+3", "PBEsol": "+3", "HSE06": "+3", "DD-PBE0": "+3"}, "its_mean_energy_of_solution_eV": {"from_its_crystal": {"r²SCAN": 0.06, "r²SCAN+rVV10": -0.07, "PBEsol": -0.16}, "from_the_free_atom": {"r²SCAN": -7.04, "r²SCAN+rVV10": -7.65, "PBEsol": -8.53, "HSE06": -7.07, "DD-PBE0": -7.05}}, "references'_moments_μB": {"the_free_atom": 3.0}, "mean_charge_levels_over_the_valence_edge_eV": {"r²SCAN": {"+3/+1": 1.0, "+1/−1": 1.36}, "r²SCAN+rVV10": {"+3/+1": 0.98, "+1/−1": 1.35}, "PBEsol": {"+3/+1": 0.79, "+1/−1": 1.2}, "HSE06": {"+3/+1": 1.5, "+1/−1": 1.84}, "DD-PBE0": {"+3/+1": 1.25, "+1/−1": 1.62}}, "methods_agree_on": {"the_stablest_charge": true, "the_sign_from_its_crystal": false, "the_sign_from_the_free_atom": true}, "by_charge": {"−1": {"mean_from_its_crystal_eV": {"r²SCAN": 1.37, "r²SCAN+rVV10": 1.2, "PBEsol": 0.99}, "mean_from_the_free_atom_eV": {"r²SCAN": -5.73, "r²SCAN+rVV10": -6.38, "PBEsol": -7.39, "HSE06": -5.05, "DD-PBE0": -5.58}, "r²SCAN_lowest_sites": {"cell 1": {"from_its_crystal_eV": 1.47, "the_same_in_VASP_6.6.1_eV": 1.42, "charge_correction_in_that_eV": 0.05, "film's_bonds_changed": {"broken": {"Ta–N": 1}, "made": {"Ta–N": 2}}, "neighbours_Å": "N 2.04, N 2.04, N 2.09, N 2.15, N 2.34, Ta 2.62", "guest's_Bader_charge_e": 0.53, "cell's_moment_μB": 0, "atoms_within_3.6_Å_of_the_guest_xyz": "N 0.42 1.86 0.73; N 1.91 0.41 -0.60; N -1.79 -0.20 1.07; N -0.67 -1.32 -1.55; N -1.30 1.57 -1.15; Ta 0.58 2.14 -1.40; Ta 1.89 0.94 1.81; Ta -2.49 1.59 0.44; Ta 0.36 -3.02 -1.11; Ta -1.29 -0.34 3.03; N 0.87 0.93 -3.06; N 2.67 -1.09 1.72; N -0.04 1.24 3.16; N 0.36 -3.46 0.75"}, "cell 2": {"from_its_crystal_eV": 1.27, "charge_correction_in_that_eV": 0.03, "film's_bonds_changed": "none", "neighbours_Å": "N 2.05, N 2.12, N 2.33, Ta 2.41", "guest's_Bader_charge_e": -0.09, "cell's_moment_μB": 0, "atoms_within_3.6_Å_of_the_guest_xyz": "N -0.92 -0.42 -1.78; N 1.04 0.65 1.73; N 1.65 1.04 -1.28; Ta -2.18 0.78 0.66; Ta -0.38 1.51 -2.13; N 0.25 -2.74 -0.32; Ta -1.84 -2.08 -0.55; N -2.15 2.06 -1.30; N -2.17 -0.08 2.44; N -3.23 -0.46 -0.55; N -1.58 2.62 1.35; N 2.79 -1.54 -1.28; N 1.58 -2.39 1.93; Ta 2.87 1.52 1.25; Ta -0.55 1.82 2.98"}}}, "+1": {"mean_from_its_crystal_eV": {"r²SCAN": 0.35, "r²SCAN+rVV10": 0.2, "PBEsol": 0.01}, "mean_from_the_free_atom_eV": {"r²SCAN": -6.75, "r²SCAN+rVV10": -7.38, "PBEsol": -8.37, "HSE06": -6.4, "DD-PBE0": -6.69}, "r²SCAN_lowest_sites": {"cell 1": {"from_its_crystal_eV": 0.49, "the_same_in_VASP_6.6.1_eV": 0.45, "film's_bonds_changed": {"made": {"Ta–N": 1}}, "neighbours_Å": "N 2.04, N 2.04, N 2.08, N 2.17, N 2.30, Ta 2.61", "guest's_Bader_charge_e": 0.55, "cell's_moment_μB": 0, "highest_filled_level": {"over_the_film's_valence_edge_eV": 0.61, "share_on_the_guest": 0.34}, "atoms_within_3.6_Å_of_the_guest_xyz": "N 0.42 1.85 0.76; N 1.92 0.42 -0.57; N -1.78 -0.20 1.06; N -0.69 -1.33 -1.56; N -1.28 1.55 -1.12; Ta 0.60 2.14 -1.38; Ta 1.90 0.93 1.83; Ta -2.49 1.62 0.46; Ta 0.38 -2.99 -1.08; N 0.89 0.95 -3.04; Ta -1.27 -0.32 3.04; N 2.68 -1.09 1.73; N -0.02 1.25 3.18; N 0.37 -3.44 0.78"}, "cell 2": {"from_its_crystal_eV": 0.21, "charge_correction_in_that_eV": 0.01, "film's_bonds_changed": {"broken": {"Ta–N": 6}, "made": {"Ta–N": 5}}, "neighbours_Å": "N 1.97, N 2.02, N 2.02, N 2.05, Ta 2.80", "guest's_Bader_charge_e": 0.53, "cell's_moment_μB": 0, "highest_filled_level": {"over_the_film's_valence_edge_eV": 0.58, "share_on_the_guest": 0.42}, "atoms_within_3.6_Å_of_the_guest_xyz": "N -1.58 0.87 0.79; N -0.65 -1.79 0.66; N 1.94 -0.57 -0.13; N 0.91 1.83 -0.18; Ta -1.28 2.27 -0.76; Ta -1.29 -0.60 -2.41; Ta 1.62 -2.08 1.10; Ta -2.83 -1.08 0.48; N 0.33 0.45 -3.02; Ta 2.92 1.16 -0.67; N 0.69 -1.40 2.92; N -2.28 1.28 -2.13; N 0.29 1.80 3.00; N -2.77 -1.79 -1.41"}}}, "+2": {"mean_from_its_crystal_eV": {"r²SCAN": 0.3, "r²SCAN+rVV10": 0.15, "PBEsol": -0.06}, "mean_from_the_free_atom_eV": {"r²SCAN": -6.8, "r²SCAN+rVV10": -7.42, "PBEsol": -8.44, "HSE06": -6.65, "DD-PBE0": -6.78}, "r²SCAN_lowest_sites": {"cell 1": {"from_its_crystal_eV": 0.53, "the_same_in_VASP_6.6.1_eV": 0.49, "charge_correction_in_that_eV": 0.06, "film's_bonds_changed": {"made": {"Ta–N": 1}}, "neighbours_Å": "N 2.05, N 2.05, N 2.09, N 2.16, N 2.18, Ta 2.59", "guest's_Bader_charge_e": 0.76, "cell's_moment_μB": 1.0, "guest's_Hirshfeld_moment_μB": 0.46, "atoms_within_3.6_Å_of_the_guest_xyz": "N 0.45 1.84 0.80; N 1.93 0.41 -0.56; N -1.76 -0.23 1.09; N -0.67 -1.36 -1.53; N -1.22 1.49 -1.03; Ta 0.64 2.12 -1.35; Ta 1.92 0.94 1.86; Ta -2.50 1.58 0.52; Ta 0.39 -3.06 -1.09; N 0.90 0.92 -3.01; N 2.62 -1.10 1.72; Ta -1.27 -0.35 3.09; N -0.02 1.21 3.21; N 0.39 -3.38 0.78"}, "cell 2": {"from_its_crystal_eV": 0.08, "charge_correction_in_that_eV": 0.07, "film's_bonds_changed": {"broken": {"Ta–N": 10}, "made": {"Ta–N": 9}}, "neighbours_Å": "N 1.98, N 2.02, N 2.05, N 2.10, N 2.16", "guest's_Bader_charge_e": 0.99, "cell's_moment_μB": 1.0, "guest's_Hirshfeld_moment_μB": 0.02, "atoms_within_3.6_Å_of_the_guest_xyz": "N 0.08 -1.84 0.72; N 1.19 1.42 0.80; N 1.10 -0.87 -1.49; N -0.44 1.84 -0.92; N -1.30 0.84 1.50; Ta -2.33 1.53 -0.14; Ta 0.37 0.95 2.60; Ta 2.02 -2.07 0.06; N -3.12 -0.49 0.08; N 2.81 -0.79 1.24; Ta 1.38 2.79 -0.75; N 0.57 -0.85 3.31; Ta 0.29 -2.42 -2.51; N -2.60 0.89 -2.22"}}}, "+3": {"mean_from_its_crystal_eV": {"r²SCAN": 0.06, "r²SCAN+rVV10": -0.07, "PBEsol": -0.16}, "mean_from_the_free_atom_eV": {"r²SCAN": -7.04, "r²SCAN+rVV10": -7.65, "PBEsol": -8.53, "HSE06": -7.07, "DD-PBE0": -7.05}, "r²SCAN_lowest_sites": {"cell 1": {"from_its_crystal_eV": 0.52, "the_same_in_VASP_6.6.1_eV": 0.5, "charge_correction_in_that_eV": 0.25, "film's_bonds_changed": {"broken": {"Ta–N": 2}, "made": {"Ta–N": 1}}, "neighbours_Å": "N 1.94, N 2.10, N 2.16, N 2.19, N 2.23", "guest's_Bader_charge_e": 1.04, "cell's_moment_μB": 0, "atoms_within_3.6_Å_of_the_guest_xyz": "N -0.76 -1.76 0.34; N -2.05 0.42 0.01; N -0.24 0.24 2.14; N -0.27 -0.61 -2.09; N 1.92 -1.13 -0.18; Ta 0.34 -1.72 2.24; N 1.94 2.10 -0.48; Ta -2.26 -0.41 -1.86; Ta 3.01 0.44 -0.45; Ta 1.47 -1.53 -2.31; Ta -2.73 -1.23 1.29; N 2.50 0.43 -2.45; Ta -1.04 -3.26 -0.90; N -1.59 3.16 -0.37"}, "cell 2": {"from_its_crystal_eV": -0.4, "charge_correction_in_that_eV": 0.14, "film's_bonds_changed": {"broken": {"Ta–N": 9}, "made": {"Ta–N": 9}}, "neighbours_Å": "N 1.98, N 2.02, N 2.05, N 2.10, N 2.17", "guest's_Bader_charge_e": 0.99, "cell's_moment_μB": 0, "highest_filled_level": {"over_the_film's_valence_edge_eV": -0.08, "share_on_the_guest": 0.31}, "atoms_within_3.6_Å_of_the_guest_xyz": "N 0.09 -1.85 0.71; N 1.21 1.41 0.79; N 1.11 -0.87 -1.49; N -0.42 1.84 -0.93; N -1.30 0.86 1.51; Ta -2.30 1.54 -0.17; Ta 0.39 0.94 2.59; Ta 2.03 -2.07 0.05; N -3.10 -0.47 0.07; N 2.83 -0.79 1.23; Ta 1.43 2.80 -0.76; N 0.59 -0.85 3.30; Ta 0.30 -2.42 -2.52; N -2.57 0.89 -2.23"}}}}, "charges_with_no_value": {"0": "In r²SCAN an electron lies in the film, away from the guest, in most or all of the cells."}, "doubts": ["Some of these results are doubtful; see the notes after them."], "notes_on_the_results": {"doubts": ["At charge −1 in cell 1, in r²SCAN, r²SCAN+rVV10, PBEsol, HSE06 and DD-PBE0, an electron lies in the film, away from the guest.", "At charge −1, the cells' sites rank quite differently in PBEsol than in r²SCAN, so the mean there is probably too high, and its levels unsure.", "At charge +2 in cell 2, in r²SCAN, r²SCAN+rVV10, PBEsol, HSE06 and DD-PBE0, an electron lies in the film, away from the guest."]}, "run_times": ["relaxations with a learned potential, and not DFT, 20 runs (113 atoms): 4 to 40 s each on one shared H100.", "relaxations at each charge, in r²SCAN at the searches' cutoff, in our DFT code, 2 runs (113 atoms): 186 to 217 s each on one H100.", "single points in r²SCAN, then r²SCAN+rVV10, then PBEsol, with the search for lower states, in our DFT code, 10 runs (112 to 113 atoms): 168 to 649 s each on 8 vCPUs (AMD EPYC, AMD EPYC 9755).", "single points in HSE06, then DD-PBE0, with the search for lower states, in our DFT code, 2 runs (112 atoms): 21 to 22 s each on one H200.", "single points in HSE06, then DD-PBE0, with the search for lower states, in our DFT code, 8 runs (113 atoms): 33 to 67 s each on one H100.", "relaxations of the film with the guest taken out, in r²SCAN at the searches' cutoff, in our DFT code, 2 runs (112 atoms): 353 to 390 s each on 4 vCPUs (AMD EPYC 9755).", "relaxations at each charge, in r²SCAN at the searches' cutoff, in our DFT code (113 atoms): 798 s on 4 vCPUs (AMD EPYC 9755).", "single points in r²SCAN, with the search for lower states, in our DFT code (112 atoms): 491 s on 8 vCPUs (AMD EPYC 9755).", "the free atom in r²SCAN, in our DFT code (1 atoms): 272 s on 8 vCPUs (AMD EPYC).", "the free atom in r²SCAN+rVV10, in our DFT code (1 atoms): 353 s on 8 vCPUs (AMD EPYC).", "the free atom in PBEsol, in our DFT code (1 atoms): 389 s on 8 vCPUs (AMD EPYC).", "the free atom in HSE06, in our DFT code (1 atoms): 138 s on 8 vCPUs (AMD EPYC).", "the free atom in DD-PBE0, in our DFT code (1 atoms): 227 s on 8 vCPUs (AMD EPYC).", "the guest's own crystal, relaxed in r²SCAN, in our DFT code (1 atoms): 13 s on 8 vCPUs (AMD EPYC).", "the guest's own crystal, relaxed in r²SCAN+rVV10, in our DFT code (1 atoms): 15 s on 8 vCPUs (AMD EPYC).", "the guest's own crystal, relaxed in PBEsol, in our DFT code (1 atoms): 10 s on 8 vCPUs (AMD EPYC)."]}